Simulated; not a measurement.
{"formula": "Lu2Ti2O7", "space_group": "Fd-3m", "property": "core-level shift in X-ray photoemission", "of": {"line": "Lu 4d", "reference": "lutetium, in space group 194"}, "method": {"name": "r²SCAN without spin–orbit coupling, with a core electron taken out of one atom in a supercell of 88 atoms, and the valence electrons relaxed (ΔSCF). Our own script subtracts the reference crystal's result", "program": "VASP 6.6.1, with our DFT code and pydefect 0.10.1 for a charged supercell's images", "known_error": "We have set no line of Lu against a measurement, and it may miss by more than other elements' did. In our tests on 16 lines of oxides with a gap, 11 shifts were 0.4 to 1.5 eV above the measured ones, by 1.1 on average, and the others, which were Ti's and those of the narrow-gap Bi₂O₂Se, were up to 0.8 below them."}, "notes": ["The hole leaves the supercell charged. The screening part includes a correction of +0.37 eV for its periodic images, with the electrons' permittivity of 5.5 that our DFT code gives in r²SCAN.", "Counted from the valence band's top, as the known error's measurements of such crystals are too, a shift tells as much of that top as of the atom's charge. Counted from the Fermi level, as most spectra are, the line would lie higher by up to that top's real distance from the conduction band. The top is r²SCAN's, whose error differs between kinds of state, so a small shift between two crystals with unlike tops may be the functional's.", "The f states of Lu are treated as ordinary bands, without spin–orbit coupling or a correction for their correlation. If they lie at the valence band's top, the energy, which is counted from there, is less sure than usual.", "A positive shift is a higher binding energy than the reference's. The initial-state part is from the level's depth in the ground state, and the screening part is positive where the hole is screened less well than in the reference. Satellites, vibrations and surfaces are left out.", "The level's depth is from the crystal's own cell, and the screening part from two runs of the supercell with the same settings, with the hole and without. There the hole's atom is a species of its own, and the others may have softer PAW files.", "The reference was calculated at its structure as relaxed in r²SCAN.", "The remaining notes are on the crystal's structure and ground state.", "A real form can lie above another if it is made at high pressure or temperature. DFT can also misrank two forms, as r²SCAN puts rutile above anatase, and hcp Co above bcc.", "In a wide-gap oxide of Ti, V, Nb, Ta, Mo or W, the gap in r²SCAN is typically 0 to 15% below the measured edge of absorption, by our tests."], "structure": {"origin_choice": 2, "cell": {"a": 9.999}, "sites": [["Lu", "16c", 0, 0, 0], ["Ti", "16d", 0.5, 0.5, 0.5], ["O", "8a", 0.125, 0.125, 0.125], ["O", "48f", 0.4179, 0.125, 0.125]], "relaxed_in": "r²SCAN", "starting_structure": "a calculated one from the Materials Project"}, "values": {"binding_energy_shift_eV": -0.95, "initial_state_part_eV": -2.88, "screening_part_eV": 1.93, "counted_from": "the valence band's top", "reference_counted_from": "the Fermi level"}, "ground_state": {"method": "r²SCAN", "program": "our DFT code", "energy_above_hull_meV_per_atom": 19, "magnetic_order": "none"}, "notes_on_the_results": {"notes": ["Only the shift is given, since we have no measured line of the reference to set a scale.", "The remaining notes are on the crystal's structure and ground state.", "The crystal lies 19 meV per atom above another structure of this formula, one built by analogy with a form of Tb₂Ti₂O₇, in space group P2_1."]}, "run_times": {"this_property": ["Our DFT code, r²SCAN DFPT permittivity and Born charges with their ground state (22 atoms, 4×4×4 k-mesh, 4×4×4 k-mesh for the density and further k-points of its own for the field's response): 15 s on 16 vCPUs (AMD EPYC).", "pydefect, image-charge correction: 2 s on 4 vCPUs (AMD EPYC).", "Its runs, timed or not, include those on its reference."]}}